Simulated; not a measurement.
{"formula": "Hf6FeCo", "space_group": "Amm2", "property": "altermagnetism and spin splitting", "method": {"name": "r²SCAN", "program": "dft", "known_error": "Its classing of a given order agreed with a second analysis for all 137 antiferromagnets in our tests, so it is as sure as the calculated order and structure."}, "notes": ["The values leave out spin–orbit coupling.", "The remaining notes are on the crystal's structure and ground state.", "r²SCAN puts the magnetic metals Cr, Fe and Co too low in energy beside many of their compounds, so one that has been made can seem unstable, most of all where that element is among its competing phases.", "r²SCAN can give a metal moments that are too large, or that the real one lacks, and can choose the wrong order."], "caution": "The crystal's structure or ground state is in some doubt; see the notes after the results.", "structure": {"cell": {"a": 8.729, "b": 3.243, "c": 10.874}, "sites": [["Hf", "2a", 0, 0, 0], ["Hf", "2b", 0.5, 0, 0.1391], ["Hf", "4c", 0.1917, 0, 0.7045], ["Hf", "4c", 0.3071, 0, 0.4311], ["Fe", "2a", 0, 0, 0.3079], ["Co", "2b", 0.5, 0, 0.8307]], "relaxed_in": "r²SCAN", "starting_structure": "a calculated one from the Open Quantum Materials Database"}, "values": {"is_altermagnet": false, "largest_spin_moment_within_a_sphere_μB": 1.59}, "ground_state": {"method": "r²SCAN", "program": "dft", "energy_above_hull_meV_per_atom": 65, "magnetic_order": "antiferromagnetic", "kind_of_order_is_decided_in_this_method": false}, "notes_on_the_results": {"notes": ["In the calculated order, spins are parallel out to 4.66 Å, and opposed in all of the Co–Co pairs at 5.67 Å and in all of the Fe–Fe pairs at 5.67 Å. The real crystal's pattern can be another.", "It isn't an altermagnet, since a translation takes one spin's atoms to the other's, which makes the two spins' bands the same at every k-point. None of the orders that were searched is one.", "The remaining notes are on the crystal's structure and ground state.", "The magnetic order is undecided, since the lowest states are too close to rank with confidence."]}}